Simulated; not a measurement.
{"formula": "Sr2SiO4", "space_group": "P2_1/m", "property": "effective masses", "method": {"name": "r²SCAN without spin–orbit coupling or phonons, as the bare bands' conductivity masses, averaged over each edge's carriers at 300 K", "program": "The DFT code and BoltzTraP2 26.3.1", "known_error": "We have no test on bands as narrow as its holes', whose masses depend strongly on the functional, and whose real carriers often hop as small polarons, while in our tests the electrons' masses of 12 semiconductors were 8% off HSE06's."}, "notes": ["A carrier's mass is the harmonic mean over directions.", "The distance to the next band is the least at one k-point, among the states within 0.1 eV of the edge.", "Coordinates of k are in the reciprocal axes of the conventional cell.", "The remaining notes are on the crystal's structure and ground state.", "The gap in r²SCAN is typically 20 to 30% too narrow, by our tests."], "caution": "The crystal's structure or ground state is in some doubt; see the notes after the results.", "values": {"electron_mass_mₑ": 0.45, "electron_masses_by_direction_mₑ": {"along b": 0.38, "at 7° from the normal to the bc plane": 0.46, "at 7° from c": 0.57}, "electron_density_of_states_mass_mₑ": 0.45, "effective_density_of_conduction_states_at_300_K_per_cm3": 7.6e+18, "conduction_bottom_at": "Γ", "distance_to_the_next_conduction_band_eV": 1.22, "hole_mass_mₑ": 3.0, "hole_masses_by_direction_mₑ": {"along b": 1.9, "at 2° from a": 2.8, "at 2° from the normal to the ab plane": 9.9}, "hole_density_of_states_mass_mₑ": 3.6, "effective_density_of_valence_states_at_300_K_per_cm3": 1.7e+20, "valence_top_at": "zone-boundary point k = (0.5, 0, 0)", "distance_to_the_next_valence_band_eV": 0.0}, "structure": {"cell": {"a": 5.193, "b": 5.738, "c": 6.986, "beta": 105.86}, "sites": [["Sr", "2e", 0.1115, 0.25, 0.1089], ["Sr", "2e", 0.7939, 0.25, 0.502], ["Si", "2e", 0.3655, 0.25, 0.7322], ["O", "2e", 0.3041, 0.25, 0.4838], ["O", "2e", 0.687, 0.25, 0.8239], ["O", "4f", 0.2063, 0.0237, 0.784]], "relaxed_in": "r²SCAN", "starting_structure": "a calculated one from the Alexandria database"}, "ground_state": {"method": "r²SCAN", "program": "dft", "energy_above_hull_meV_per_atom": 97, "magnetic_order": "none"}, "notes_on_the_results": {"notes": ["The remaining notes are on the crystal's structure and ground state.", "The crystal lies 97 meV per atom above another structure of this formula, one from the Materials Project in space group P2_1/c."]}, "run_times": {"this_property": ["r²SCAN single point with band energies, 5 runs (14 atoms, 48 k-points): from 8 s (bands at 78 k-points) to 11 s (bands at 320 k-points) on 16 vCPUs (AMD EPYC), summing to 47 s.", "r²SCAN single point with band energies (14 atoms, 48 k-points, bands at 25 k-points): 12 s on 4 vCPUs (AMD EPYC).", "BoltzTraP2, band interpolation and Boltzmann transport (14 atoms, 5 bands, 610 irreducible k-points): 25 s on 4 vCPUs (AMD EPYC).", "Together these used 15 vCPU-minutes."]}}